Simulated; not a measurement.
{"material": "amorphous SiO₂/largely crystalline HfO₂ with an oxide layer of W", "family": "dipole layers between amorphous silica and largely crystalline hafnia", "design": {"dopant": "W", "codopant": null, "share": 50}, "added_cations_1e14_per_cm2": {"W": 7.26}, "method": "Learned potentials made this structure. NEP89 quenched the two films, and PET-MAD relaxed them, and then, with every mass set to 25 u, melted the middle of the stack at 5000 K, held it at 3200 K for 4.5 ps, cooled it to 1400 K in 9 ps and then to 100 K, and relaxed it. r²SCAN at 500 eV (PAW, Γ point, dipole correction) then relaxed it for up to 12 steps, towards 0.12 eV/Å. Atoms tagged 0 stayed where the potentials put them, and those tagged 2 moved as one body. The undoped stacks' and crystalline oxides' values were calculated beforehand in the DFT code, with the same PAW files. A threshold shift is the vacuum step of a blank, which is the same stack with a layer of HfO₂, less this stack's.", "check_against_measurements": "This method missed its check: for six elements, differences between mean shifts were 0.32 V off, where 0.25 was allowed and predicting no change gives 0.44. That supports a large change's direction, and not its size. The other quantities are unchecked. No measured shift was compared for W.", "limits": "There is no silicon channel, gate metal or fixed charge, and the layer was put at the interface by hand. The potentials have no explicit long-range electrostatics. PET-MAD's energies favour large dipoles more than r²SCAN's do, so it probably exaggerates differences between layers. The slab's free faces can set its gap. The melt's height is fixed by an assumed volume for each oxide, which the added thickness mostly repeats.", "note": "This is one small glass. Its step scatters from glass to glass by 0.6 to 1.2 V, depending on the layer, so only the mean of many is a prediction. A state's shares are as the DFT code divides it among the atoms, and another division would give other shares.", "zero_of_the_shifts": "The blank only adds HfO₂ to HfO₂, which should shift nothing, yet its vacuum step lies 0.26 ± 0.05 V from that of the stack with no layer, for an unknown cause. So the zero of these shifts is unsure by about that much, and those from the blank were mostly more negative than the measured ones. This layer's mean shift is negative from the blank and positive from the stack with no layer, so the calculation doesn't show which way it moves a threshold.", "threshold_shift_of_all_cells_V": {"mean": -0.239, "standard_error": 0.08, "cells": 127, "mean_from_the_stack_with_no_layer": 0.022}, "r2SCAN": {"vacuum_step_hafnia_less_silica_eV": -1.114, "slab_gap_eV": 2.341, "highest_filled_state_shares": {"O": 0.95, "Si": 0.0, "Hf": 0.04, "W": 0.01}, "lowest_empty_state_shares": {"O": 0.39, "Si": 0.02, "Hf": 0.0, "W": 0.58}, "threshold_shift_V": -0.663, "largest_force_left_eV_per_angstrom": 0.086, "dopants": {"W": {"effective_coordination_number": 4.53, "oxygen_bond_angstrom": 1.832, "share_of_its_oxygens_on_Si": 0.21, "share_of_its_oxygens_on_Hf": 0.55}}, "Si_O_Si_bridges": 43, "oxygens_on_one_Si": 10, "O_O_bonds": 0}, "structure_from_the_learned_potentials": {"cell_angstrom": [10.5, 10.5, 31.0], "elements": "O O Si O Si Si Si O O O O Si O O O O O O O Si O Si O Si O Si Si O O Si O Si O O O O O Si O O Si O Si Si O O Si O O O O Si Si O O O Si O Si O O O O O O O O Si O Si Si O O O O O Hf O O Hf Hf Hf O O Hf O O O O O Hf O O Hf Hf Hf Hf O O O O O Hf O Hf O O O Hf O O O O O O O Hf Hf Hf Hf Hf O Hf Hf O O O O O O Hf O O Hf O O O Hf O O Hf O O O O O O W W O W O O O O W O O O O O W O O O O W O O O O O W O O W", "tags": "10101110010010010110101010010010010000111011101000000100111001110110001011212111111121122221121212111121122121122222111111212111111121111221111111111111111111111111111111111111", "positions_angstrom": [[3.52, 0.992, 9.771], [4.858, 1.587, 7.58], [4.885, 6.754, 9.494], [4.294, 5.002, 6.659], [0.923, 3.289, 11.274], [2.771, 0.694, 11.165], [6.792, 6.778, 14.358], [9.667, 4.363, 6.063], [8.791, 8.791, 8.207], [1.576, 1.779, 11.212], [9.619, 6.216, 7.727], [8.195, 3.984, 6.684], [4.102, 5.715, 10.458], [8.882, 0.385, 5.112], [7.023, 5.058, 6.328], [0.02, 3.738, 9.965], [2.601, 3.229, 5.847], [3.985, 0.781, 12.196], [8.127, 2.913, 10.656], [2.325, 1.642, 5.948], [6.937, 5.189, 14.334], [7.65, 1.052, 5.958], [8.613, 2.96, 19.299], [9.894, 7.629, 8.463], [6.055, 9.691, 12.454], [5.708, 5.776, 6.916], [1.197, 8.036, 6.187], [9.668, 6.338, 12.458], [0.794, 8.129, 7.785], [0.125, 5.529, 6.633], [5.504, 7.9, 10.473], [8.999, 10.402, 8.212], [2.305, 1.253, 7.551], [2.64, 6.837, 12.309], [0.942, 1.291, 5.205], [7.701, 0.554, 7.51], [5.988, 5.991, 8.503], [3.509, 1.893, 8.458], [6.442, 1.013, 10.81], [7.911, 7.959, 11.364], [3.392, 5.295, 11.874], [0.524, 9.231, 5.335], [5.612, 0.754, 12.209], [6.363, 8.242, 11.807], [10.35, 3.172, 12.467], [8.339, 3.732, 8.281], [9.768, 7.091, 13.883], [3.242, 3.494, 8.467], [4.696, 9.592, 7.024], [5.389, 7.23, 6.254], [7.774, 2.646, 5.905], [4.857, 0.524, 6.323], [4.173, 8.086, 6.932], [8.431, 5.454, 10.336], [3.883, 7.493, 8.425], [3.593, 0.827, 5.339], [8.902, 4.0, 9.774], [0.463, 8.206, 13.596], [8.986, 6.785, 11.057], [1.544, 5.079, 7.293], [6.196, 0.616, 5.424], [8.659, 1.012, 12.294], [2.073, 4.392, 11.523], [10.091, 7.424, 10.056], [0.556, 6.672, 5.566], [8.946, 0.494, 9.731], [2.252, 9.612, 11.436], [10.387, 0.167, 5.692], [2.803, 8.039, 6.071], [2.924, 4.26, 7.062], [8.037, 1.318, 10.812], [10.269, 0.291, 7.302], [5.036, 2.869, 22.55], [8.529, 1.071, 23.041], [6.066, 4.541, 24.064], [8.533, 0.008, 19.136], [1.791, 6.288, 25.041], [5.127, 6.399, 22.407], [4.367, 4.551, 12.896], [8.416, 4.358, 20.813], [5.725, 3.6, 14.345], [5.163, 9.661, 20.457], [2.504, 9.168, 16.678], [8.408, 8.064, 22.997], [9.476, 1.039, 24.819], [6.584, 4.493, 19.713], [9.875, 9.83, 21.243], [6.064, 1.041, 24.072], [8.262, 2.789, 25.166], [3.12, 8.039, 25.003], [6.954, 6.294, 23.446], [7.249, 10.054, 21.414], [3.096, 6.636, 17.021], [1.791, 9.785, 25.045], [3.995, 7.979, 23.22], [6.954, 2.79, 23.446], [1.687, 1.566, 19.658], [8.26, 6.283, 25.161], [10.094, 5.233, 20.268], [2.852, 1.353, 16.363], [8.923, 7.472, 19.199], [2.71, 6.288, 23.197], [9.478, 4.54, 24.806], [4.447, 4.89, 15.513], [4.724, 1.289, 17.444], [3.116, 1.037, 24.992], [0.039, 2.781, 24.103], [4.549, 9.878, 18.527], [6.954, 9.791, 23.449], [8.483, 4.426, 22.976], [4.08, 4.498, 18.103], [8.259, 9.785, 25.172], [0.038, 6.287, 24.105], [0.038, 9.785, 24.114], [6.063, 8.041, 24.073], [0.751, 4.534, 25.879], [3.976, 4.573, 23.147], [3.909, 1.17, 22.965], [2.997, 8.246, 18.538], [5.556, 6.147, 20.329], [8.376, 8.37, 20.962], [2.017, 10.341, 13.914], [9.476, 8.039, 24.815], [7.343, 3.313, 17.737], [3.118, 4.541, 24.991], [2.401, 9.403, 23.136], [4.958, 1.039, 21.052], [2.378, 0.858, 21.556], [1.697, 3.639, 19.292], [0.434, 5.641, 17.816], [5.17, 2.869, 20.316], [4.92, 9.713, 22.653], [0.75, 1.039, 25.888], [8.784, 1.148, 20.901], [1.753, 4.129, 16.564], [1.9, 10.002, 19.476], [0.054, 1.899, 20.789], [1.79, 2.786, 25.039], [0.75, 8.034, 25.886], [6.402, 8.077, 20.358], [1.404, 9.518, 21.347], [3.461, 8.431, 14.162], [4.808, 10.4, 15.691], [2.691, 2.907, 23.211], [4.863, 6.986, 18.611], [5.713, 2.67, 16.244], [10.478, 6.167, 15.015], [3.038, 10.314, 15.466], [9.342, 2.107, 13.684], [3.648, 2.029, 19.044], [2.184, 8.519, 12.972], [0.939, 8.048, 18.344], [5.858, 7.232, 15.656], [9.95, 0.879, 14.712], [6.022, 7.219, 13.006], [0.018, 4.684, 16.097], [7.306, 2.632, 21.422], [3.54, 8.42, 20.777], [0.45, 1.237, 17.997], [8.931, 4.374, 16.817], [5.858, 1.911, 13.277], [9.359, 0.477, 17.582], [2.274, 6.297, 19.454], [8.228, 1.659, 16.833], [9.506, 9.537, 16.678], [6.159, 1.963, 18.727], [0.097, 6.836, 19.389], [10.436, 3.406, 14.899], [0.482, 7.619, 20.999], [4.234, 4.61, 20.916], [7.514, 6.186, 21.388], [6.438, 5.164, 17.282], [4.937, 6.034, 16.775], [7.892, 2.832, 14.334], [8.29, 7.494, 14.391], [2.336, 4.891, 18.247]]}, "structure_after_r2SCAN": {"cell_angstrom": [10.5, 10.5, 31.0], "elements": "O O Si O Si Si Si O O O O Si O O O O O O O Si O Si O Si O Si Si O O Si O Si O O O O O Si O O Si O Si Si O O Si O O O O Si Si O O O Si O Si O O O O O O O O Si O Si Si O O O O O Hf O O Hf Hf Hf O O Hf O O O O O Hf O O Hf Hf Hf Hf O O O O O Hf O Hf O O O Hf O O O O O O O Hf Hf Hf Hf Hf O Hf Hf O O O O O O Hf O O Hf O O O Hf O O Hf O O O O O O W W O W O O O O W O O O O O W O O O O W O O O O O W O O W", "tags": "10101110010010010110101010010010010000111011101000000100111001110110001011212111111121122221121212111121122121122222111111212111111121111221111111111111111111111111111111111111", "positions_angstrom": [[3.553, 0.969, 9.751], [4.858, 1.587, 7.58], [4.882, 6.741, 9.487], [4.294, 5.002, 6.659], [0.956, 3.216, 11.233], [2.811, 0.625, 11.136], [6.859, 6.722, 14.314], [9.667, 4.363, 6.063], [8.791, 8.791, 8.207], [1.61, 1.704, 11.195], [9.619, 6.216, 7.727], [8.195, 3.984, 6.684], [4.116, 5.673, 10.424], [8.882, 0.385, 5.112], [7.023, 5.058, 6.328], [0.046, 3.656, 9.925], [2.601, 3.229, 5.847], [4.029, 0.709, 12.165], [8.147, 2.871, 10.66], [2.325, 1.642, 5.948], [7.022, 5.134, 14.261], [7.65, 1.052, 5.958], [8.668, 2.844, 19.221], [9.894, 7.629, 8.463], [6.096, 9.627, 12.452], [5.708, 5.776, 6.916], [1.197, 8.036, 6.187], [9.704, 6.279, 12.436], [0.794, 8.129, 7.785], [0.125, 5.529, 6.633], [5.494, 7.878, 10.475], [8.999, 10.402, 8.212], [2.305, 1.253, 7.551], [2.669, 6.76, 12.28], [0.942, 1.291, 5.205], [7.701, 0.554, 7.51], [5.988, 5.991, 8.503], [3.509, 1.893, 8.458], [6.488, 0.942, 10.8], [7.926, 7.896, 11.331], [3.418, 5.23, 11.835], [0.524, 9.231, 5.335], [5.657, 0.683, 12.194], [6.388, 8.182, 11.794], [10.384, 3.102, 12.425], [8.339, 3.732, 8.281], [9.815, 7.037, 13.857], [3.242, 3.494, 8.467], [4.696, 9.592, 7.024], [5.389, 7.23, 6.254], [7.774, 2.646, 5.905], [4.857, 0.524, 6.323], [4.173, 8.086, 6.932], [8.48, 5.405, 10.327], [3.883, 7.493, 8.425], [3.593, 0.827, 5.339], [8.928, 3.948, 9.771], [0.51, 8.145, 13.562], [9.021, 6.74, 11.044], [1.544, 5.079, 7.293], [6.196, 0.616, 5.424], [8.709, 0.949, 12.293], [2.11, 4.311, 11.485], [10.113, 7.409, 10.048], [0.556, 6.672, 5.566], [8.991, 0.486, 9.727], [2.298, 9.539, 11.37], [10.387, 0.167, 5.692], [2.803, 8.039, 6.071], [2.924, 4.26, 7.062], [8.075, 1.276, 10.822], [10.269, 0.291, 7.302], [5.092, 2.796, 22.457], [8.592, 0.997, 22.941], [6.125, 4.468, 23.962], [8.622, -0.128, 19.047], [1.851, 6.214, 24.939], [5.185, 6.322, 22.312], [4.413, 4.486, 12.839], [8.493, 4.274, 20.722], [5.788, 3.559, 14.283], [5.234, 9.584, 20.373], [2.563, 9.068, 16.596], [8.464, 7.993, 22.891], [9.536, 0.966, 24.717], [6.663, 4.403, 19.614], [9.923, 9.756, 21.172], [6.124, 0.968, 23.97], [8.322, 2.715, 25.064], [3.18, 7.966, 24.9], [7.013, 6.22, 23.344], [7.305, 9.984, 21.315], [3.17, 6.532, 16.952], [1.851, 9.712, 24.943], [4.057, 7.904, 23.126], [7.014, 2.717, 23.344], [1.737, 1.488, 19.541], [8.32, 6.21, 25.059], [10.181, 5.13, 20.194], [2.893, 1.255, 16.307], [9.018, 7.352, 19.128], [2.767, 6.212, 23.108], [9.538, 4.466, 24.704], [4.516, 4.827, 15.441], [4.793, 1.208, 17.354], [3.176, 0.964, 24.89], [0.099, 2.708, 24.001], [4.597, 9.792, 18.448], [7.014, 9.718, 23.347], [8.55, 4.343, 22.875], [4.168, 4.416, 18.034], [8.319, 9.712, 25.07], [0.098, 6.213, 24.003], [0.098, 9.712, 24.012], [6.123, 7.968, 23.971], [0.811, 4.461, 25.777], [4.036, 4.496, 23.051], [3.964, 1.095, 22.863], [3.06, 8.172, 18.469], [5.634, 6.059, 20.239], [8.445, 8.299, 20.847], [2.042, 10.257, 13.846], [9.536, 7.966, 24.713], [7.416, 3.213, 17.661], [3.178, 4.468, 24.889], [2.473, 9.342, 23.041], [5.02, 0.962, 20.96], [2.437, 0.802, 21.448], [1.776, 3.562, 19.183], [0.524, 5.578, 17.738], [5.233, 2.785, 20.223], [4.985, 9.634, 22.558], [0.81, 0.966, 25.786], [8.847, 1.07, 20.792], [1.855, 4.061, 16.472], [1.939, 9.924, 19.398], [0.117, 1.818, 20.692], [1.85, 2.713, 24.937], [0.809, 7.96, 25.784], [6.474, 7.995, 20.262], [1.447, 9.469, 21.274], [3.52, 8.381, 14.096], [4.86, 10.334, 15.612], [2.747, 2.833, 23.116], [4.945, 6.905, 18.527], [5.762, 2.604, 16.169], [10.502, 6.098, 14.987], [3.089, 10.228, 15.392], [9.402, 2.048, 13.678], [3.707, 1.943, 18.947], [2.227, 8.456, 12.92], [1.008, 7.968, 18.291], [5.948, 7.173, 15.622], [10.006, 0.831, 14.721], [6.053, 7.15, 12.979], [0.107, 4.603, 16.051], [7.367, 2.553, 21.331], [3.606, 8.355, 20.676], [0.506, 1.142, 17.875], [9.042, 4.242, 16.788], [5.905, 1.843, 13.253], [9.417, 0.353, 17.476], [2.356, 6.21, 19.396], [8.236, 1.516, 16.766], [9.55, 9.407, 16.58], [6.218, 1.864, 18.642], [0.203, 6.746, 19.35], [10.52, 3.342, 14.828], [0.571, 7.545, 20.952], [4.31, 4.53, 20.816], [7.574, 6.092, 21.299], [6.524, 5.069, 17.184], [5.022, 5.956, 16.713], [7.946, 2.771, 14.321], [8.338, 7.467, 14.344], [2.427, 4.828, 18.156]]}, "run_times": ["melt and quench of 2 cells with the learned potential PET-MAD, 64 runs (176 atoms): 2,266 to 5,828 s each on 4 vCPUs (AMD EPYC, Intel Xeon).", "r²SCAN relaxation, 126 runs (176 atoms): 113 to 816 s each on 16 vCPUs (AMD EPYC, Intel Xeon).", "HSE06 single point, 4 runs (176 atoms): 574 to 992 s each on 16 vCPUs (AMD EPYC, Intel Xeon).", "r²SCAN relaxation (176 atoms): 554 s on 16 vCPUs (AMD EPYC)."]}